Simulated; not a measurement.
{"formula": "ScMgZn11", "space_group": "C2/m", "property": "Bader charges", "method": {"name": "r²SCAN, with Bader's analysis of the density", "program": "our DFT code", "known_error": "In our tests on over 100 crystals, our DFT code's and VASP's mean charges of an element differed by 0.01 e in the median, and by about 0.3 e at most, in perchlorates, where our DFT code's match a calculation with all the electrons."}, "notes": ["Sites are numbered by element in the order of the structure's list, and are given only where an element's atoms differ by 0.05 e or more.", "A Bader charge is not an oxidation state: in a salt it's usually smaller, and in an alloy it also counts how the atoms share the space.", "Our own script averages the atoms' charges, and gives any maximum of the density on a bond between two like atoms of a non-metal or metalloid to those atoms.", "Electrons between the atoms, as in an electride, count as an atom's unless the density has a maximum there."], "structure": {"cell": {"a": 5.22, "b": 12.208, "c": 6.716, "beta": 112.34}, "sites": [["Sc", "2a", 0, 0, 0], ["Mg", "2c", 0, 0, 0.5], ["Zn", "2d", 0, 0.5, 0.5], ["Zn", "4e", 0.25, 0.25, 0], ["Zn", "8j", 0.0994, 0.3921, 0.2106], ["Zn", "8j", 0.1832, 0.179, 0.3472]], "relaxed_in": "r²SCAN", "starting_structure": "a calculated one from the Alexandria database"}, "values": {"mean_charges_e": {"Sc": 1.51, "Mg": 1.55, "Zn": -0.28}, "charges_of_unlike_sites_e": {"Zn1": -0.45, "Zn2": -0.14, "Zn3": -0.35, "Zn4": -0.23}, "mean_basin_volumes_Å3": {"Sc": 13.1, "Mg": 5.5, "Zn": 16.3}}, "ground_state": {"method": "r²SCAN", "program": "our DFT code", "energy_above_hull_meV_per_atom": 61, "magnetic_order": "none"}, "run_times": {"this_property": ["Our DFT code, r²SCAN single point with Bader charges (13 atoms, 450 k-points): 24 s on 16 vCPUs (AMD EPYC)."]}}